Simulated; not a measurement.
{"formula": "Sr3Rh8B6", "space_group": "Fmmm", "property": "surface energy and work function", "of": {"face": "(0 0 1)", "termination": "half a plane of Rh, with Sr at 1.14 Å beneath it as cut"}, "method": {"name": "r²SCAN on a slab", "program": "dft", "known_error": "In our r²SCAN tests, work functions were 0.2 eV too low on average and up to 0.7 (37 faces of 16 crystals), and five elements' mean surface energies within 21% of measurement; compounds' are untested."}, "notes": ["The surface stress is rough: in our test on one face of a metal, it went from 0.8 to 1.9 N/m with the mesh and the thickness.", "The cut leaves half of one plane on each side, and a face that ends in a whole plane can have very different values.", "The slab is bare and stoichiometric. A learned potential (PET-OMat) chose its cut and starting positions, from which r²SCAN relaxed it. A reconstruction may have been missed, and no other thickness was tried."], "structure": {"cell": {"a": 5.578, "b": 9.961, "c": 17.099}, "sites": [["Sr", "4a", 0, 0, 0], ["Sr", "8i", 0, 0, 0.1833], ["Rh", "8f", 0.25, 0.25, 0.25], ["Rh", "8i", 0, 0, 0.4132], ["Rh", "16j", 0.25, 0.25, 0.0842], ["B", "8h", 0, 0.3358, 0], ["B", "16m", 0, 0.1655, 0.331]], "relaxed_in": "r²SCAN", "starting_structure": "a measured one from the Crystallography Open Database", "slab": {"atoms": 68, "thickness_A": 17.1, "surface_cell": {"a": 5.58, "b": 9.96, "gamma": 90.0}}}, "values": {"surface_energy_J_per_m2": 1.88, "work_function_eV": 3.12, "tensile_surface_stress_averaged_over_directions_N_per_m": 1.1, "outer_atoms_move_out_from_slab_middle_A": {"Rh": -0.14}}, "ground_state": {"method": "r²SCAN", "program": "dft", "energy_above_hull_meV_per_atom": 0, "magnetic_order": "none"}, "notes_on_the_results": {"notes": ["The cut breaks 14.4 Rh–B (2.14 Å), 14.4 Sr–B (3.02 Å), 14.4 Sr–Rh (3.07 Å), 7.2 Rh–Rh (2.83 Å) and 7.2 Sr–Sr (3.60 Å) bonds per nm², for the two new faces together.", "Another cut of this face gives 1.99 J/m², as the mean of its two sides."]}, "run_times": {"this_property": ["The learned potential PET-OMat, first guess at the structure, which DFT may not use (17 atoms): 11 s on 4 vCPUs (AMD EPYC).", "The learned potential PET-OMat, screening and relaxations of candidate slabs, 4 runs: from 46 s (at most 184 atoms, 1 face) to 6.0 min (at most 112 atoms, 13 faces) on 16 vCPUs, summing to 9.5 min.", "r²SCAN relaxation in a fixed cell, 6 runs (cell with vacuum): from 60 s (34 atoms, 49 k-points, 6 steps) to 7.5 min (102 atoms, 20 k-points, 6 steps) on 16 vCPUs (AMD EPYC), summing to 19 min.", "r²SCAN single point, 11 runs: from 29 s (17 atoms, 800 k-points) to 6.7 min (102 atoms, 35 k-points, cell with vacuum) on 16 vCPUs (AMD EPYC), summing to 25 min.", "Together these used 14 vCPU-hours.", "These runs were for 6 cuts of its faces together."]}}